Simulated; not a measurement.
{"formula": "BaF3", "space_group": "Pmmn", "property": "surface energy and band edges", "of": {"face": "(0 1 2)", "termination": "F (out of BaF2), with F at 1.26 Å, BaF (out of BaF2) at 1.55 Å and BaF2 at 2.60 Å beneath it as cut"}, "method": {"name": "r²SCAN on a slab", "program": "dft"}, "notes": ["The cut isn't flat, but goes round some atoms.", "The slab is bare and stoichiometric. A learned potential (PET-OMat) chose its cut and starting positions, from which r²SCAN relaxed it.", "The remaining notes are on the crystal's structure and ground state.", "Where the moments lie on non-metals, the gap in r²SCAN can be far narrower than a hybrid functional's.", "r²SCAN can choose the wrong magnetic order, or give one to a crystal that really has none."], "caution": "Some of these results are doubtful; see the notes after them.", "structure": {"origin_choice": 2, "cell": {"a": 4.476, "b": 4.6, "c": 6.48}, "sites": [["Ba", "2a", 0.25, 0.25, 0.219], ["F", "2b", 0.25, 0.75, 0.0276], ["F", "4e", 0.25, 0.0398, 0.6299]], "relaxed_in": "r²SCAN", "starting_structure": "a calculated one from the Alexandria database", "slab": {"atoms": 64, "thickness_A": 10.6, "surface_cell": {"a": 8.95, "b": 11.25, "gamma": 89.9}}}, "values": {"surface_energy_J_per_m2": null, "ionisation_energy_eV": null, "electron_affinity_eV": null}, "ground_state": {"method": "r²SCAN", "program": "dft", "energy_above_hull_meV_per_atom": 13, "magnetic_order": "antiferromagnetic"}, "notes_on_the_results": {"notes": ["More than 3.5 Å below the face, neighbouring atoms move 0.5 Å against each other as the slab relaxes, so it may no longer be a piece of this crystal. So its figures are unreliable, and none is given as a value.", "The cut breaks 15.9 Ba–F (2.61 to 2.83 Å) bonds per nm², besides 4.0 F–F (1.93 Å) contacts, for the two new faces together."], "on_the_method": {"known_error": "None applies, since it gives no value."}}, "run_times": {"this_property": ["The learned potential PET-OMat, first guess at the structure, which DFT may not use (16 atoms): 9 s on 4 vCPUs (AMD EPYC).", "The learned potential PET-OMat, screening and relaxations of candidate slabs, 3 runs (at most 96 atoms): from 84 s (1 face) to 8.4 min (13 faces) on 16 vCPUs, summing to 13 min.", "r²SCAN relaxation in a fixed cell, 5 runs (spin-polarised, cell with vacuum): from 9 s (32 atoms, 9 k-points, 4 steps) to 2.6 min (64 atoms, 4 k-points, 13 steps) on 16 vCPUs, summing to 5.3 min.", "r²SCAN single point, 8 runs (spin-polarised): from 4 s (16 atoms, 72 k-points) to 2.2 min (80 atoms, 12 k-points, cell with vacuum) on 16 vCPUs, summing to 5.8 min.", "r²SCAN single point, 2 runs (spin-polarised): 37 s (32 atoms, 4 k-points, cell with vacuum) and 42 s (16 atoms, 60 k-points) on 4 vCPUs (Intel Xeon).", "r²SCAN single point with band energies, 2 runs (bands at 20 k-points, spin-polarised, cell with vacuum): 31 s (48 atoms, 16 k-points) and 3.3 min (80 atoms, 12 k-points) on 16 vCPUs.", "r²SCAN single point with band energies (16 atoms, 36 k-points, bands at 1 k-point, spin-polarised): 22 s on 4 vCPUs (Intel Xeon).", "HSE06 single point with band energies (16 atoms, 36 k-points, bands at 4 k-points, spin-polarised): 16 s on 16 vCPUs (AMD EPYC).", "HSE06 single point, 2 runs (4 k-points, spin-polarised, cell with vacuum): 55 s (32 atoms) and 2.8 min (48 atoms) on 16 vCPUs (Intel Xeon).", "Together these used 8.6 vCPU-hours.", "These runs were for 3 cuts of its faces together."]}}